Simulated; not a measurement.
{"formula": "CsSmTiS4", "space_group": "P2_1/m", "property": "electric field gradients and quadrupole couplings", "method": {"name": "r²SCAN+rVV10", "program": "our DFT code", "known_error": "In our tests on 74 crystals, 83 quadrupole couplings of various elements lay typically 10% from the measured ones, and within 25% four times in five, though small ones can be far off."}, "notes": ["The gradients are for atoms at rest. Vzz is the tensor's principal value of largest size. A coupling is the size of eQVzz/h, for the isotope's tabulated quadrupole moment Q (Stone, IAEA, INDC(NDS)-0833, 2021). A site's number counts its element's sites in the structure's order.", "Any hyperfine field from the 4f moments of Sm is left out.", "The remaining notes are on the crystal's structure and ground state.", "Sm is calculated as trivalent, with its 4f electrons held in the core, so their moment and levels are left out. Its PAW file is pslibrary's, regenerated with an added f projector that was set by agreement with VASP.", "Sm's empty 4f level may really lie below the conduction band, and narrow the gap.", "The gap in r²SCAN+rVV10 is usually too narrow, unless a real 4f level lies inside it."], "structure": {"cell": {"a": 6.624, "b": 6.739, "c": 9.445, "beta": 109.36}, "sites": [["Cs", "2e", 0.2312, 0.25, 0.4402], ["Sm", "2e", 0.2802, 0.25, 0.9549], ["Ti", "2e", 0.7207, 0.25, 0.8329], ["S", "2e", 0.9236, 0.25, 0.6852], ["S", "2e", 0.9345, 0.25, 0.0695], ["S", "4f", 0.487, 0.5052, 0.8009]], "relaxed_in": "r²SCAN+rVV10", "starting_structure": "a calculated one from the Alexandria database"}, "values": {"sites": {"Cs": {"Vzz_1e21_V_per_m2": 5.69, "asymmetry": 0.78, "isotope": "133Cs", "quadrupole_coupling_size_MHz": 0.472, "highest_NQR_line_MHz": 0.095}, "Sm": {"Vzz_1e21_V_per_m2": null}, "Ti": {"Vzz_1e21_V_per_m2": -3.15, "asymmetry": 0.58, "Vzz_axis": "at 87° to its shortest bond (to S)", "isotope": "49Ti", "quadrupole_coupling_size_MHz": 18.8, "highest_NQR_line_MHz": 3.88}, "S1": {"Vzz_1e21_V_per_m2": 2.65, "asymmetry": 0.3, "isotope": "33S", "quadrupole_coupling_size_MHz": 4.45, "highest_NQR_line_MHz": 2.26}, "S2": {"Vzz_1e21_V_per_m2": -2.83, "asymmetry": 0.3, "isotope": "33S", "quadrupole_coupling_size_MHz": 4.74, "highest_NQR_line_MHz": 2.4}, "S3": {"Vzz_1e21_V_per_m2": -1.63, "asymmetry": 0.61, "isotope": "33S", "quadrupole_coupling_size_MHz": 2.74, "highest_NQR_line_MHz": 1.45}}}, "ground_state": {"method": "r²SCAN+rVV10", "program": "our DFT code", "energy_above_hull_meV_per_atom": 21, "magnetic_order_without_4f_moments": "none"}, "notes_on_the_results": {"notes": ["In 10²¹ V/m², Vzz comes out as +12.3 (asymmetry 0.69) at Sm. That isn't given as a value, since the 4f electrons are frozen as a round shell, which leaves out their own gradient."]}, "run_times": {"this_property": ["Our DFT code, r²SCAN+rVV10 single point with electric field gradients (14 atoms, 96 k-points): 14 s on 16 vCPUs (Intel Xeon)."]}}